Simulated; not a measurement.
{"formula": "Ca3CdBr8", "space_group": "R-3m", "property": "electric field gradients and quadrupole couplings", "method": {"name": "r²SCAN+rVV10", "program": "dft", "known_error": "In our tests on 74 crystals, 83 quadrupole couplings of various elements lay typically 10% from the measured ones, and within 25% four times in five, though small ones can be far off."}, "notes": ["The gradients are for atoms at rest. Vzz is the tensor's principal value of largest size. A coupling is the size of eQVzz/h, for the isotope's tabulated quadrupole moment Q (Stone, IAEA, INDC(NDS)-0833, 2021). A site's number counts its element's sites in the structure's order.", "The remaining notes are on the crystal's structure and ground state.", "The gap of a halide in r²SCAN+rVV10 is typically 25 to 35% too narrow, by our tests."], "values": {"sites": {"Ca1": {"Vzz_1e21_V_per_m2": 0.48, "asymmetry": 0.0, "isotope": "43Ca", "quadrupole_coupling_size_MHz": 0.476, "highest_NQR_line_MHz": 0.102}, "Ca2": {"Vzz_1e21_V_per_m2": 0.47, "asymmetry": 0.0, "isotope": "43Ca", "quadrupole_coupling_size_MHz": 0.464, "highest_NQR_line_MHz": 0.1}, "Cd": {"Vzz_1e21_V_per_m2": 2.69, "asymmetry": 0.0}, "Br1": {"Vzz_1e21_V_per_m2": -1.28, "asymmetry": 0.0, "Vzz_axis": "along c", "isotope": "79Br", "quadrupole_coupling_size_MHz": 9.53, "highest_NQR_line_MHz": 4.76}, "Br2": {"Vzz_1e21_V_per_m2": -9.58, "asymmetry": 0.0, "Vzz_axis": "along c", "isotope": "79Br", "quadrupole_coupling_size_MHz": 71.5, "highest_NQR_line_MHz": 35.8}, "Br3": {"Vzz_1e21_V_per_m2": -1.3, "asymmetry": 0.0, "Vzz_axis": "along c", "isotope": "79Br", "quadrupole_coupling_size_MHz": 9.72, "highest_NQR_line_MHz": 4.86}, "Br4": {"Vzz_1e21_V_per_m2": -1.39, "asymmetry": 0.0, "Vzz_axis": "along c", "isotope": "79Br", "quadrupole_coupling_size_MHz": 10.4, "highest_NQR_line_MHz": 5.18}}}, "structure": {"cell": {"a": 4.154, "c": 75.154}, "sites": [["Ca", "3a", 0, 0, 0], ["Ca", "6c", 0, 0, 0.4177], ["Cd", "3b", 0, 0, 0.5], ["Br", "6c", 0, 0, 0.0631], ["Br", "6c", 0, 0, 0.147], ["Br", "6c", 0, 0, 0.2278], ["Br", "6c", 0, 0, 0.3121]], "relaxed_in": "r²SCAN+rVV10", "starting_structure": "a calculated one, made by putting other elements into a structure from the Materials Project or the Crystallography Open Database and relaxing it with the learned potential PET-OMat"}, "ground_state": {"method": "r²SCAN+rVV10", "program": "dft", "energy_above_hull_meV_per_atom": 8, "magnetic_order": "none"}, "notes_on_the_results": {"notes": ["By Löwdin's projections, Br2's p orbital along the axis of Vzz holds 1.90 electrons, and the two across it 1.85 each on average; Br3's p orbital along the axis of Vzz holds 1.83 electrons, and the two across it 1.82 each on average; Br4's p orbital along the axis of Vzz holds 1.83 electrons, and the two across it 1.82 each on average. These counts move charge from anions to cations, so they compare only between sites with like neighbours, and to about 0.03 electron. In our tests an imbalance of under 0.2 electron followed the gradient poorly."]}, "run_times": {"this_property": ["r²SCAN+rVV10 single point with electric field gradients (12 atoms, 121 k-points): 14 s on 4 vCPUs (AMD EPYC).", "r²SCAN+rVV10 single point (12 atoms, 121 k-points): 18 s on 4 vCPUs (AMD EPYC).", "Together these used 2.1 vCPU-minutes."]}}